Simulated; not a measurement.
{"formula": "K3Tb2SbTe6", "space_group": "C2/m", "property": "band gap", "method": {"name": "HSE06, without phonons or spin–orbit coupling, but for the values that name the coupling", "program": "our DFT code", "known_error": "In our tests on six semiconductors with 4f electrons in the core, HSE06's gap was narrower than the measured one, mostly an edge of absorption, by 0.35 eV on average and by up to 0.6."}, "notes": ["HSE06's band edges were sought on its k-mesh, at points where the ground state's bands lie at or near their edges, and where its own levels pointed to a narrower gap. So a place that symmetry doesn't fix is usually taken from those bands, and is only rough.", "Real 4f levels can lie within the gap, and absorb light below it.", "Coordinates of k are in the reciprocal axes of the conventional cell.", "The remaining notes are on the crystal's structure and ground state.", "Tb is calculated as trivalent, with its 4f electrons held in the core, so their moment and levels are left out. Its PAW file is pslibrary's, regenerated with an added f projector that was set by agreement with VASP.", "The ground state's values with spin–orbit coupling are our DFT code's without it, plus the changes that VASP finds in r²SCAN, since our DFT code can't add it with our PAW files that hold 4f electrons in the core."], "caution": "The crystal's structure or ground state is in some doubt; see the notes after the results.", "values": {"band_gap_eV": 2.43, "gap_type": "indirect", "valence_top_at": "near k = (0.22, 0, 0)", "conduction_bottom_at": "zone-boundary point k = (0, 1, 0)", "least_direct_gap_eV": 2.56, "least_direct_gap_at": "near k = (0.01, 0.51, 0.01)", "band_gap_with_spin_orbit_eV": 2.27, "least_direct_gap_with_spin_orbit_eV": 2.36}, "structure": {"cell": {"a": 7.759, "b": 13.437, "c": 8.488, "beta": 107.74}, "sites": [["K", "2a", 0, 0, 0], ["K", "4g", 0, 0.3334, 0], ["Tb", "4h", 0, 0.1666, 0.5], ["Sb", "2d", 0, 0.5, 0.5], ["Te", "4i", 0.2388, 0, 0.7103], ["Te", "8j", 0.2358, 0.3343, 0.7104]], "relaxed_in": "r²SCAN+rVV10", "starting_structure": "a calculated one from the Alexandria database"}, "ground_state": {"method": "r²SCAN+rVV10", "program": "our DFT code", "energy_above_hull_meV_per_atom": 3, "band_gap_eV": 2.1, "band_gap_with_spin_orbit_eV": 1.94, "magnetic_order_without_4f_moments": "none"}, "notes_on_the_results": {"notes": ["The gap with spin–orbit coupling is HSE06's, less the 0.16 eV that the coupling takes from the gap in VASP's r²SCAN on this structure. That is only an estimate, and may be too wide, since VASP's band edges weren't searched for. The least direct gap with it is estimated in the same way. The coupling can't be added in our DFT code, since our PAW files with 4f electrons in the core are only scalar-relativistic.", "The remaining notes are on the crystal's structure and ground state.", "The ground state's band edges weren't searched for again with spin–orbit coupling, so its gap with that may be too wide."]}, "run_times": {"this_property": ["Our DFT code, HSE06 single point with band energies (12 atoms, 3×3×3 k-mesh, bands at 9 k-points): 4.9 min on 16 vCPUs (Intel Xeon)."]}}